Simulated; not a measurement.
{"film": "amorphous Sc₂O₃", "guest": "Li", "method": "Plane-wave PAW DFT in our DFT code, at Γ, in fixed periodic cells with one added atom of the guest. Many starts were proposed by a learned potential, and r²SCAN found every structure here, with a cutoff of 330 eV, coarse grids and a held total spin. Energies are single points at those structures, with a free spin and the program's search for lower electronic states, in r²SCAN, r²SCAN+rVV10 and PBEsol at 570 eV, and in HSE06 and DD-PBE0 at 510 eV. (The cutoffs are smooth, and the program's warnings quote their upper ends, 10% higher.) Another method may prefer another site, spin or path than r²SCAN's. DD-PBE0 is PBE0 with 1/ε∞ of exact exchange, here 0.23. A full shell with a wide gap was tested for a magnetic state only in r²SCAN. There is no spin–orbit coupling, and no thermal or zero-point term. A cell's highest filled and lowest empty Kohn–Sham levels are given where they lie at the guest, shifted for its images, which can put them outside the gap.", "cells": "The film is modelled by 6 periodic cells, with no surface, which were chosen from 11 for a low energy and a wide gap. First the learned potential PET-MAD-S 1.6 quenched them from the melt at a median rate of about 300 K/ps, with springs to keep hot anions from pairing. r²SCAN, in an earlier build of our DFT code, then aged each by keeping whichever of over 100 local disturbances lowered it, and r²SCAN+rVV10 relaxed it to zero stress. This record uses 2 of them.", "check_against_measurements": "We found no measured energy of solution or charge level to check these against. Ten ions' bonds in silica, two silicate glasses and As₂Se₃ were a mean of 3.7% from those in X-ray absorption, and mostly too long, which missed our mark of 3%. The measured ions have compensating charges nearby, which these lack, and six are in a glass of another composition.", "known_errors": "Cells scatter by a median 0.14 eV, and in 10 trials another seed's first search moved the stablest energy by a mean of 0.15 eV (each about 6% of a typical one), and at worst by 0.65 eV. In cells four times as large, 9 energies at charge +1 moved by a mean of 0.02 eV (about 1%), 16 at +2 by 0.10 eV (2%), and 10 at higher charges by 0.25 eV (5%), and at worst by 0.53 eV. About a tenth of charged sites have a potential that is centred away from the guest, and can be further off. VASP's r²SCAN, at the same structures, differed from 21 energies of solution by a mean of 0.04 eV (1.5%). A search twice as hard found a site over 0.1 eV lower for 16 of 81 charges, and ended that much higher for 3. Real films have rarer and deeper sites, and other defects, than a few small cells do, and their density may differ.", "film_alone": {"atoms_in_a_cell": {"O": 63, "Sc": 42}, "density_g_per_cm3": 3.88, "r²SCAN_permittivity_at_Γ_as_a_median_of_three_cells": {"static": 20.17, "optical": 4.29}, "gap_at_Γ_eV": {"r²SCAN": 4.35, "r²SCAN+rVV10": 4.34, "PBEsol": 3.83, "HSE06": 5.58, "DD-PBE0": 6.14}}, "definitions": "An energy of solution is that of moving one atom from its own crystal (bcc Li, relaxed in each semilocal method on a dense mesh), or from the vacuum, to the lowest site found in a cell. Any electrons go to or from the middle of that method's gap. A real contact sets another Fermi level, and each eV higher adds the charge × 1 eV, so a negative energy needn't mean that the metal dissolves. A charge is the whole cell's, and needn't be the guest's oxidation state. Its images are corrected by Kumagai and Oba's scheme. Charges from 0 to +1 were tried. A learned potential relaxed over 100 starts in a cell, in its voids and its bonds, and at each charge r²SCAN relaxed the lowest few and some others. The guest replaces no atom, so a slow reaction with the film could end lower. A charge has values only if r²SCAN leaves no loose electron, hole or spin in the film in at least half of the cells, though the film's own bonds may take up or give a pair of electrons. A level under 0 or over the gap lies in a band. Two of the film's atoms count as bonded up to 0.33 Å over their covalent radii's sum, unless both are Si, Ge, B or P and they share two or more N, O or C neighbours. A bond is listed as broken or made only if their distance also changes by over 0.5 Å, and a metal's contacts with metals, Si or Ge aren't listed.", "stablest_charge_at_mid-gap": {"r²SCAN": "+1", "r²SCAN+rVV10": "+1", "PBEsol": "+1", "HSE06": "+1", "DD-PBE0": "+1"}, "its_mean_energy_of_solution_eV": {"from_its_crystal": {"r²SCAN": -1.97, "r²SCAN+rVV10": -2.04, "PBEsol": -1.93}, "from_the_free_atom": {"r²SCAN": -3.55, "r²SCAN+rVV10": -3.66, "PBEsol": -3.61, "HSE06": -3.57, "DD-PBE0": -3.56}}, "references'_moments_μB": {"the_free_atom": 1.0}, "methods_agree_on": {"the_sign_from_its_crystal": true, "the_sign_from_the_free_atom": true}, "by_charge": {"+1": {"mean_from_its_crystal_eV": {"r²SCAN": -1.97, "r²SCAN+rVV10": -2.04, "PBEsol": -1.93}, "mean_from_the_free_atom_eV": {"r²SCAN": -3.55, "r²SCAN+rVV10": -3.66, "PBEsol": -3.61, "HSE06": -3.57, "DD-PBE0": -3.56}, "r²SCAN_lowest_sites": {"cell 1": {"from_its_crystal_eV": -2.09, "the_same_in_VASP_6.6.1_eV": -2.08, "charge_correction_in_that_eV": 0.08, "film's_bonds_changed": {"broken": {"Sc–O": 1}, "made": {"Sc–O": 1}}, "neighbours_Å": "O 1.89, O 2.00, O 2.02, O 2.03", "guest's_Bader_charge_e": 0.89, "cell's_moment_μB": 0, "atoms_within_3.6_Å_of_the_guest_xyz": "O 0.59 0.47 -1.74; O 0.42 -1.94 -0.24; O 0.65 1.20 1.49; O -1.83 -0.20 0.86; Sc 2.04 -1.08 -1.42; Sc -0.55 0.25 2.78; Sc -1.27 -2.30 1.16; O -2.23 1.34 -1.27; Sc -0.38 2.29 -1.80; Sc -2.21 1.95 0.67; O 3.18 -0.30 0.21; Sc -3.05 -0.68 -0.90; O -0.71 3.18 0.00; O -1.83 -1.17 -2.50; Sc 2.68 0.49 2.02; Sc -0.66 -2.87 -1.75; Sc -0.19 -0.29 -3.45; O 1.46 -0.73 3.11; O -2.29 -2.65 -0.50"}, "cell 2": {"from_its_crystal_eV": -1.86, "charge_correction_in_that_eV": 0.08, "film's_bonds_changed": "none", "neighbours_Å": "O 1.78, O 1.89, O 1.90, O 2.13, Sc 2.48", "guest's_Bader_charge_e": 0.88, "cell's_moment_μB": 0, "atoms_within_3.6_Å_of_the_guest_xyz": "O -1.52 0.51 -0.76; O 1.37 0.98 -0.87; O 0.74 0.28 1.73; O -0.52 -2.06 0.13; Sc 0.91 -1.66 1.60; Sc -0.27 2.00 -1.74; Sc -2.20 -1.47 -0.98; Sc 2.27 1.41 0.90; O 2.23 -1.84 -0.03; Sc 0.85 -2.68 -1.51; Sc -0.45 1.66 2.76; O -0.96 -1.83 -2.51; O -2.09 0.46 2.59"}}}}, "charges_with_no_value": {"0": "In r²SCAN an electron lies in the film, away from the guest, in most or all of the cells."}, "run_times": ["relaxations with a learned potential, and not DFT, 8 runs (106 atoms): 6 to 17 s each on one shared H100.", "relaxations at each charge, in r²SCAN at the searches' cutoff, in our DFT code, 2 runs (106 atoms): 1,265 to 1,372 s each on 8 vCPUs (Intel Xeon).", "single points in r²SCAN, then r²SCAN+rVV10, then PBEsol, with the search for lower states, in our DFT code, 4 runs (105 to 106 atoms): 90 to 132 s each on 8 vCPUs (AMD EPYC).", "single points in HSE06, then DD-PBE0, with the search for lower states, in our DFT code, 2 runs (105 atoms): 17 to 23 s each on one H200.", "single points in HSE06, then DD-PBE0, with the search for lower states, in our DFT code, 2 runs (106 atoms): 15 to 19 s each on one H100.", "relaxations of the film with the guest taken out, in r²SCAN at the searches' cutoff, in our DFT code, 2 runs (105 atoms): 22 to 452 s each on 4 vCPUs (AMD EPYC, Intel Xeon).", "the free atom in r²SCAN, in our DFT code (1 atoms): 29 s on 8 vCPUs (AMD EPYC).", "the free atom in r²SCAN+rVV10, in our DFT code (1 atoms): 35 s on 8 vCPUs (AMD EPYC).", "the free atom in PBEsol, in our DFT code (1 atoms): 17 s on 8 vCPUs (AMD EPYC).", "the free atom in HSE06, in our DFT code (1 atoms): 22 s on 8 vCPUs (AMD EPYC).", "the free atom in DD-PBE0, in our DFT code (1 atoms): 72 s on 8 vCPUs (Intel Xeon).", "the guest's own crystal, relaxed in r²SCAN, in our DFT code (1 atoms): 8 s on 8 vCPUs (AMD EPYC).", "the guest's own crystal, relaxed in r²SCAN+rVV10, in our DFT code (1 atoms): 10 s on 8 vCPUs (AMD EPYC).", "the guest's own crystal, relaxed in PBEsol, in our DFT code (1 atoms): 7 s on 8 vCPUs (AMD EPYC)."]}